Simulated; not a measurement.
{"formula": "K2Hg3Ge2S8", "space_group": "C2", "property": "Seebeck coefficient against doping and temperature", "of": {"carriers": "electrons"}, "method": {"name": "Boltzmann equation at a constant relaxation time, on HSE06's bands with spin–orbit coupling, as our own script fitted them to its levels and r²SCAN's", "program": "The DFT code and BoltzTraP2 26.3.1", "known_error": "In our only tests with gaps over 1 eV in r²SCAN, on three oxides and TiCoSb, whose gaps reach 2.2 eV, it fell short of all 14 measured coefficients, typically by a third. Our checks add no k-points between the lines that a note describes, so a value can occasionally be off by several times what they show, above all where many bands cross near an edge, as in a supercell."}, "notes": ["Each mass is that of one parabolic band with as many electrons and the same conductivity or Seebeck coefficient.", "The values without an axis are for grains of all orientations side by side. In so low a symmetry the axes are the conductivity's principal ones, which are found anew at each doping and temperature.", "While one sign of carrier conducts, the coefficient depends on how the relaxation time changes with energy, and not on its length. The second set of values has scattering in proportion to the density of states, which in doped crystals missed measurements by more, nearly always falling short, and sometimes had the wrong sign.", "The highest power factor is sought among the dopings of 10¹⁷ to 10²¹ per cm³ that give the coefficient the carriers' own sign, and leave the Fermi level within 0.5 eV of the gap.", "Doping only moves the Fermi level in the static crystal's bands, which is crude at 10²¹ per cm³. Phonon drag and polarons are left out, and whether the crystal can be so doped or so heated isn't calculated.", "The remaining notes are on the crystal's structure and ground state.", "The gap in r²SCAN+rVV10 is typically 20 to 30% too narrow, by our tests."], "caution": "Some of these results are doubtful; see the notes after them.", "structure": {"cell": {"a": 9.722, "b": 8.187, "c": 9.668, "beta": 93.86}, "sites": [["K", "4c", 0.2244, 0, 0.737], ["Hg", "2a", 0, 0.324, 0], ["Hg", "2a", 0, 0.8099, 0], ["Hg", "2b", 0, 0.6384, 0.5], ["Ge", "4c", 0.235, 0.4973, 0.7664], ["S", "4c", 0.0411, 0.3506, 0.7548], ["S", "4c", 0.0761, 0.8428, 0.2424], ["S", "4c", 0.2374, 0.6429, 0.5698], ["S", "4c", 0.2503, 0.1453, 0.0466]], "relaxed_in": "r²SCAN+rVV10", "starting_structure": "a measured one from the Crystallography Open Database"}, "values": {"net_doping_per_cm3": [1e+18, 1e+19, 1e+20, 1e+21], "seebeck_coefficient_microvolt_per_K": {"300 K": [-378, -190, -59, null], "600 K": [-470, -275, -108, null], "900 K": [-525, -329, -150, null]}, "seebeck_coefficient_with_scattering_by_density_of_states_microvolt_per_K": {"300 K": [-332, -148, -32, null], "600 K": [-417, -224, -64, null], "900 K": [-467, -271, -94, null]}, "seebeck_coefficient_by_axis_microvolt_per_K": {"best conducting": {"300 K": [-378, -190, -59, null], "600 K": [-470, -276, -109, null], "900 K": [-525, -329, -150, null]}, "second": {"300 K": [-378, -190, -59, null], "600 K": [-470, -276, -110, null], "900 K": [-527, -331, -153, null]}, "third": {"300 K": [-377, -189, -57, null], "600 K": [-467, -273, -105, null], "900 K": [-521, -324, -145, null]}}, "conductivity_over_relaxation_time_1e18_per_ohm_m_s": {"300 K": [0.072, 0.71, 6.4, null], "600 K": [0.067, 0.67, 6.1, null], "900 K": [0.062, 0.62, 5.7, null]}, "conductivity_over_relaxation_time_by_axis_1e18_per_ohm_m_s": {"best conducting": {"300 K": [0.11, 1.0, 9.5, null], "600 K": [0.1, 0.99, 9.1, null], "900 K": [0.093, 0.92, 8.4, null]}, "second": {"300 K": [0.069, 0.68, 6.2, null], "600 K": [0.065, 0.65, 5.9, null], "900 K": [0.06, 0.6, 5.5, null]}, "third": {"300 K": [0.04, 0.39, 3.5, null], "600 K": [0.037, 0.37, 3.3, null], "900 K": [0.034, 0.33, 3.0, null]}}, "fermi_level_above_the_conduction_band_bottom_eV": {"300 K": [-0.05, 0.02, 0.18, null], "600 K": [-0.15, -0.03, 0.16, null], "900 K": [-0.28, -0.1, 0.13, null]}, "conductivity_mass_in_electron_masses": {"300 K": [0.39, 0.4, 0.44, null], "600 K": [0.42, 0.42, 0.46, null], "900 K": [0.45, 0.46, 0.5, null]}, "seebeck_mass_in_electron_masses": {"300 K": [0.41, 0.41, 0.43, null], "600 K": [0.42, 0.42, 0.43, null], "900 K": [0.43, 0.43, 0.44, null]}, "highest_power_factor_over_relaxation_time_1e10_W_per_m_K2_s": {"300 K": 2.8, "600 K": 7.5, "900 K": 13}, "doping_at_that_power_factor_per_cm3": {"300 K": 2e+19, "600 K": 6e+19, "900 K": 1e+20}, "seebeck_coefficient_at_that_power_factor_microvolt_per_K": {"300 K": -136, "600 K": -139, "900 K": -147}, "gap_of_these_bands_eV": 2.33}, "ground_state": {"method": "r²SCAN+rVV10", "program": "dft", "energy_above_hull_meV_per_atom": 0, "magnetic_order": "none"}, "notes_on_the_results": {"notes": ["The bands are r²SCAN's, corrected by a fit to HSE06's own levels at 36 k-points. Near the edges the fit misses a point that is left out of it by about 3 meV, on average.", "The bands have a gap of 2.33 eV, against a gap of 1.75 eV in r²SCAN with spin–orbit coupling.", "Within 0.3 eV of their bottom, the conduction bands have minima at Γ (one valley).", "The sums count the calculated bands' states within 1.2 eV of the band edges, with BoltzTraP2's limit on the Fermi function's argument (fd._FD_XMAX) set to 60. For the second set, our script finds the mean squared velocity at each energy in bins of 0.005 meV, on up to eight randomly shifted k-meshes.", "BoltzTraP2 interpolated the bands from 1,280 k-points that symmetry leaves distinct, and misses further points near the edges by about 1 meV. The crystal's lattice planes lie up to 9.6 Å apart, so each k-point near a band edge was put on a line of 16 across the zone, at right angles to those planes. As a check, the sums were repeated with lines of half as many, and with a Fourier series that is smoother from one line to the next, each time with other random shifts. That changes the given tables of Seebeck coefficients and conductivities by 1% or less, with a coefficient's size taken as at least 86 μV/K and at most 500.", "A null Seebeck coefficient at one doping is where the Fermi level would lie over 0.5 eV beyond the gap, which wasn't calculated."]}, "run_times": {"this_property": ["r²SCAN single point (15 atoms, 30 k-points): 19 s on 4 vCPUs (AMD EPYC).", "r²SCAN single point (15 atoms, 100 k-points): 13 s on 16 vCPUs (AMD EPYC).", "r²SCAN single point with band energies (15 atoms, 30 k-points, bands at 79 k-points): 19 s on 16 vCPUs (AMD EPYC).", "r²SCAN single point with band energies (15 atoms, 30 k-points, bands at 19 k-points): 41 s on 4 vCPUs (AMD EPYC).", "r²SCAN+SOC single point with band energies, 6 runs (15 atoms, 30 k-points): from 14 s (bands at 6 k-points) to 1.8 min (bands at 83 k-points) on 16 vCPUs, summing to 5.2 min.", "Gaussian-process model of a hybrid's correction to the bands, 3 runs: 1 to 2 s each on 4 vCPUs (Intel Xeon), summing to 5 s.", "HSE06+SOC single point with band energies, 3 runs (15 atoms, 12 k-points, light settings): from 94 s (bands at 9 k-points) to 2.2 min (bands at 12 k-points) on 32 vCPUs (AMD EPYC), summing to 5.3 min.", "r²SCAN+SOC single point with band energies, 11 runs (15 atoms, 30 k-points, bands at 94 k-points): 1.8 to 13 min each on 16 vCPUs (Intel Xeon), summing to 53 min.", "BoltzTraP2, band interpolation and Boltzmann transport, 3 runs (15 atoms, 16 bands): from 17 s (643 irreducible k-points) to 23 s (1,280 irreducible k-points) on 4 vCPUs (Intel Xeon), summing to 62 s.", "BoltzTraP2, band interpolation and search for valleys (15 atoms, 16 bands, 252 irreducible k-points): 3 s on 4 vCPUs (Intel Xeon).", "Together these used 19 vCPU-hours."]}}